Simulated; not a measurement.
{"formula": "Cu2MnSiSe4", "space_group": "Pmn2_1", "property": "infrared spectrum", "method": {"name": "r²SCAN, from the harmonic vibrations at Γ and the Born charges, with those charges from Berry phases, and with the electronic permittivity in HSE06", "program": "dft", "known_error": "In our tests of r²SCAN on 200 measured infrared and Raman lines of 41 crystals, half of the frequencies were within 1.6% and nine in ten within 7%, soft ones worst, but no intensity was compared with a measurement; none of those tests was on a magnet."}, "notes": ["In our tests HSE06's electronic permittivity was 5% below the measured one in MnO, and 7 to 25% below PBEsol+U's in four oxides.", "By symmetry, the optical modes are 10A2, seen in Raman spectra alone; and 13A1 + 9B1 + 13B2, seen in both Raman and infrared spectra.", "Only a few kinds of bond are examined in naming a mode's motion, so it may also stretch others.", "The magnetic order has less symmetry than the atoms, and the modes are averaged over its domains, so any splitting that it causes is left out.", "The lines are at their harmonic, transverse frequencies. Stability away from Γ wasn't calculated. Intensities are areas, averaged over directions and for a mole of the formula as it's written. A relative one has the largest as 100, and is null where symmetry forbids the line. Brackets give the direction of the field that is absorbed. Only the main shares of the kinetic energy are given.", "The remaining notes are on the crystal's structure and ground state.", "r²SCAN can choose the wrong magnetic order, or give one to a crystal that really has none."], "caution": "Some of these results are doubtful; see the notes after them.", "values": {"infrared_active_lines": 35, "strongest_line_cm-1": 385, "its_intensity_km_per_mol": 346, "total_intensity_km_per_mol": 1422, "highest_polar_longitudinal_frequency_cm-1": 425, "lines": [{"frequency_cm-1": 45, "symmetry": "A2", "relative_intensity": null, "raman_active": true, "kinetic_energy": "Cu 54%, Se 46%"}, {"frequency_cm-1": 50, "symmetry": "A2", "relative_intensity": null, "raman_active": true, "kinetic_energy": "Se 57%, Mn 32%"}, {"frequency_cm-1": 56, "symmetry": "A1 (∥ c)", "relative_intensity": 0, "raman_active": true, "kinetic_energy": "Se 47%, Cu 38%"}, {"frequency_cm-1": 57, "symmetry": "B1 (∥ a)", "relative_intensity": 0, "raman_active": true, "kinetic_energy": "Se 44%, Cu 31%, Mn 24%"}, {"frequency_cm-1": 67, "symmetry": "B1 (∥ a)", "relative_intensity": 0, "raman_active": true, "kinetic_energy": "Cu 67%, Se 32%"}, {"frequency_cm-1": 68, "symmetry": "A2", "relative_intensity": null, "raman_active": true, "kinetic_energy": "Cu 66%, Se 34%"}, {"frequency_cm-1": 70, "symmetry": "B2 (∥ b)", "relative_intensity": 0, "raman_active": true, "kinetic_energy": "Se 43%, Cu 29%, Mn 27%"}, {"frequency_cm-1": 70, "symmetry": "A1 (∥ c)", "relative_intensity": 0, "raman_active": true, "kinetic_energy": "Se 48%, Mn 29%, Cu 22%"}, {"frequency_cm-1": 80, "symmetry": "B2 (∥ b)", "relative_intensity": 0, "raman_active": true, "kinetic_energy": "Se 56%, Cu 20%, Mn 16%"}, {"frequency_cm-1": 86, "symmetry": "A2", "relative_intensity": null, "raman_active": true, "kinetic_energy": "Cu 64%, Se 31%"}, {"frequency_cm-1": 94, "symmetry": "B2 (∥ b)", "relative_intensity": 0, "raman_active": true, "kinetic_energy": "Se 42%, Cu 34%, Mn 22%"}, {"frequency_cm-1": 98, "symmetry": "B1 (∥ a)", "relative_intensity": 0, "raman_active": true, "kinetic_energy": "Cu 62%, Se 32%"}, {"frequency_cm-1": 99, "symmetry": "A1 (∥ c)", "relative_intensity": 0, "raman_active": true, "kinetic_energy": "Se 48%, Mn 21%, Cu 20%"}, {"frequency_cm-1": 102, "symmetry": "A1 (∥ c)", "relative_intensity": 0, "raman_active": true, "kinetic_energy": "Cu 50%, Se 29%, Mn 15%"}, {"frequency_cm-1": 130, "symmetry": "B2 (∥ b)", "relative_intensity": 3, "raman_active": true, "kinetic_energy": "Cu 76%, Se 18%", "motion": "stretches Cu–Se"}, {"frequency_cm-1": 140, "symmetry": "A2", "relative_intensity": null, "raman_active": true, "kinetic_energy": "Se 79%"}, {"frequency_cm-1": 143, "symmetry": "B2 (∥ b)", "relative_intensity": 6, "raman_active": true, "kinetic_energy": "Se 47%, Cu 28%, Mn 19%"}, {"frequency_cm-1": 150, "symmetry": "A1 (∥ c)", "relative_intensity": 0, "raman_active": true, "kinetic_energy": "Cu 61%, Se 32%", "motion": "stretches Cu–Se"}, {"frequency_cm-1": 158, "symmetry": "B1 (∥ a)", "relative_intensity": 6, "raman_active": true, "kinetic_energy": "Se 46%, Cu 42%", "motion": "stretches Cu–Se"}, {"frequency_cm-1": 162, "symmetry": "A1 (∥ c)", "relative_intensity": 3, "raman_active": true, "kinetic_energy": "Se 74%, Cu 18%"}, {"frequency_cm-1": 166, "symmetry": "B2 (∥ b)", "relative_intensity": 0, "raman_active": true, "kinetic_energy": "Se 58%, Cu 31%", "motion": "stretches Cu–Se"}, {"frequency_cm-1": 170, "symmetry": "B1 (∥ a)", "relative_intensity": 1, "raman_active": true, "kinetic_energy": "Se 93%", "motion": "stretches Cu–Se"}, {"frequency_cm-1": 170, "symmetry": "A1 (∥ c)", "relative_intensity": 5, "raman_active": true, "kinetic_energy": "Se 57%, Cu 34%", "motion": "stretches Cu–Se"}, {"frequency_cm-1": 172, "symmetry": "B2 (∥ b)", "relative_intensity": 2, "raman_active": true, "kinetic_energy": "Se 69%, Cu 31%", "motion": "stretches Cu–Se"}, {"frequency_cm-1": 179, "symmetry": "A2", "relative_intensity": null, "raman_active": true, "kinetic_energy": "Se 57%, Cu 42%", "motion": "stretches Cu–Se"}, {"frequency_cm-1": 191, "symmetry": "B1 (∥ a)", "relative_intensity": 6, "raman_active": true, "kinetic_energy": "Se 62%, Cu 37%", "motion": "stretches Cu–Se"}, {"frequency_cm-1": 192, "symmetry": "A2", "relative_intensity": null, "raman_active": true, "kinetic_energy": "Se 63%, Cu 24%", "motion": "stretches Cu–Se"}, {"frequency_cm-1": 192, "symmetry": "B2 (∥ b)", "relative_intensity": 1, "raman_active": true, "kinetic_energy": "Se 79%, Cu 20%", "motion": "stretches Cu–Se"}, {"frequency_cm-1": 194, "symmetry": "A1 (∥ c)", "relative_intensity": 17, "raman_active": true, "kinetic_energy": "Se 66%, Cu 29%", "motion": "stretches Cu–Se"}, {"frequency_cm-1": 200, "symmetry": "A2", "relative_intensity": null, "raman_active": true, "kinetic_energy": "Se 51%, Mn 36%", "motion": "stretches Cu–Se"}, {"frequency_cm-1": 200, "symmetry": "B1 (∥ a)", "relative_intensity": 31, "raman_active": true, "kinetic_energy": "Mn 51%, Se 46%"}, {"frequency_cm-1": 207, "symmetry": "A2", "relative_intensity": null, "raman_active": true, "kinetic_energy": "Se 65%, Cu 25%", "motion": "stretches Cu–Se"}, {"frequency_cm-1": 209, "symmetry": "B2 (∥ b)", "relative_intensity": 2, "raman_active": true, "kinetic_energy": "Se 78%"}, {"frequency_cm-1": 210, "symmetry": "B1 (∥ a)", "relative_intensity": 4, "raman_active": true, "kinetic_energy": "Se 68%, Cu 30%", "motion": "stretches Cu–Se"}, {"frequency_cm-1": 213, "symmetry": "A1 (∥ c)", "relative_intensity": 1, "raman_active": true, "kinetic_energy": "Se 95%"}, {"frequency_cm-1": 217, "symmetry": "A1 (∥ c)", "relative_intensity": 13, "raman_active": true, "kinetic_energy": "Se 61%, Mn 37%"}, {"frequency_cm-1": 220, "symmetry": "B2 (∥ b)", "relative_intensity": 0, "raman_active": true, "kinetic_energy": "Se 62%, Mn 38%"}, {"frequency_cm-1": 226, "symmetry": "A1 (∥ c)", "relative_intensity": 13, "raman_active": true, "kinetic_energy": "Mn 49%, Se 49%"}, {"frequency_cm-1": 230, "symmetry": "B2 (∥ b)", "relative_intensity": 18, "raman_active": true, "kinetic_energy": "Se 57%, Mn 43%"}, {"frequency_cm-1": 385, "symmetry": "B1 (∥ a)", "relative_intensity": 93, "raman_active": true, "kinetic_energy": "Si 83%, Se 17%", "motion": "stretches Si–Se"}, {"frequency_cm-1": 385, "symmetry": "A1 (∥ c)", "relative_intensity": 100, "raman_active": true, "kinetic_energy": "Si 83%, Se 17%", "motion": "stretches Si–Se"}, {"frequency_cm-1": 392, "symmetry": "A2", "relative_intensity": null, "raman_active": true, "kinetic_energy": "Si 83%, Se 17%", "motion": "stretches Si–Se"}, {"frequency_cm-1": 396, "symmetry": "A1 (∥ c)", "relative_intensity": 0, "raman_active": true, "kinetic_energy": "Si 83%, Se 16%", "motion": "stretches Si–Se"}, {"frequency_cm-1": 402, "symmetry": "B2 (∥ b)", "relative_intensity": 3, "raman_active": true, "kinetic_energy": "Si 84%, Se 15%", "motion": "stretches Si–Se"}, {"frequency_cm-1": 409, "symmetry": "B2 (∥ b)", "relative_intensity": 81, "raman_active": true, "kinetic_energy": "Si 84%, Se 16%", "motion": "stretches Si–Se"}]}, "structure": {"cell": {"a": 7.906, "b": 6.755, "c": 6.498}, "sites": [["Cu", "4b", 0.2521, 0.1765, 0], ["Mn", "2a", 0, 0.6544, 0.0099], ["Si", "2a", 0, 0.3257, 0.5094], ["Se", "2a", 0, 0.3085, 0.1552], ["Se", "2a", 0, 0.6488, 0.6181], ["Se", "4b", 0.2343, 0.161, 0.6314]], "relaxed_in": "r²SCAN", "starting_structure": "a calculated one from the Materials Project"}, "ground_state": {"method": "r²SCAN", "program": "dft", "energy_above_hull_meV_per_atom": 3, "magnetic_order": "antiferromagnetic"}, "notes_on_the_results": {"notes": ["The second strongest line, at 385 cm⁻¹, is 93% as strong as the strongest, so a small error could make them change places.", "The Born charges, as means over directions and each element's atoms, are 0.77 for Cu, 2.06 for Mn, 2.63 for Si and −1.56 for Se. A line's dipole needn't follow from the mean Born charges, since their principal values run from −2.44 to −0.89 for Se.", "The remaining notes are on the crystal's structure and ground state.", "Without a U, the gap in r²SCAN of a compound with moments on an open d shell can be several times too narrow."]}, "run_times": {"this_property": ["r²SCAN finite-difference Γ-point phonons with their ground state (32 atoms, 32 k-points, spin-polarised): 2.2 h on 16 vCPUs (AMD EPYC).", "r²SCAN single point with Berry-phase polarisation, 49 runs (32 atoms, 96 k-points, spin-polarised): 19 to 31 min each on 16 vCPUs (AMD EPYC), summing to 19 h.", "HSE06 single point (32 atoms, 16 k-points, spin-polarised): 4.4 min on 16 vCPUs (AMD EPYC).", "HSE06 DFPT permittivity and Born charges with their ground state (32 atoms, 16 k-points, further k-points of its own for the field's response, spin-polarised): 2.7 h on 32 vCPUs (AMD EPYC).", "Together these used 430 vCPU-hours."]}}